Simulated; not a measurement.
{"kind": "a ferroelectric domain wall's energy and its barrier to moving", "material": "SiC", "phase": "wurtzite (P6₃mc), whose non-polar parent has flat hexagonal layers. That phase is assumed, and needn't be the stable one, nor switch in practice", "condition": "a bulk crystal strained across its polar axis, by −2% in both directions, with c relaxed, as in a film", "wall": "180° wall on (21-30), an IDB* with a kink every 2½ cells, whose step moves those kinks", "method": "Plane-wave PAW DFT at 0 K, with no applied field and no zero-point energy, in our DFT code, whose builds are named with the runs below. The main method is r²SCAN+rVV10, on whose forces the structures were relaxed. The periodic cell has 108 sites and two walls, and is 27 Å long. Its first two vectors are the single domain's, and its third was free, under that domain's own stress, so that the energies are enthalpies. The two domains were joined at a plane and relaxed, from 3 starts. The learned potential PET-MAD then relaxed 15 shaken or shifted copies of one wall, and found no other low form that passed our tests. The step is a climbing elastic band of 7 images, on which one wall moves by 0.99 Å to its next like place, everywhere at once. PET-MAD relaxed 4 starting paths, and DFT 2 of them, with steps that the potential proposed. All that was done again in r²SCAN and PBEsol, each from its own relaxed crystal. The values in LDA and HSE06 are single points on the main method's structures, stretched to each one's own lattice, which tend to agree better than separate relaxations would. Our DFT code's energies are on a 4×3×1 k-mesh through Γ, where the relaxations had it shifted, at a cutoff of 390 eV. Its search for lower electronic states was on for each of those points, which were closed shells, without spin. A real wall moves far more easily, by small nuclei and with the help of heat.", "numerical_checks": "In a few early wurtzites and PbTiO₃, VASP's wall energies and barriers on the same structures lay within 3% of these. In 19 walls a search three times as wide changed no energy by over 0.1%, and lowered no barrier by over 3.4 mJ/m² (7%). In short cells of 17 wurtzites and PbTiO₃ the RPA's wall energies lay 3 to 14% over r²SCAN's, and its barriers within 9%. In AgI, CuI and CuBr its energies were 25 to 290% higher, and its barriers up to 41%. In nine fluorites its energies lay within 3%, but for the Pbca wall's, which were about 10 mJ/m² (35 to 71%) lower, and its barriers were up to 54% higher. In longer cells GaN's values moved by under 1%, and the energy and barrier of PbTiO₃'s 90° wall by 1.5 and 11%.", "series": ["The 180° wall on (21-30), an IDB* with a kink every 2½ cells, whose step moves those kinks, in bulk SiC that is strained across its polar axis, changing the biaxial strain"], "lab_check": "No measured barrier or binding energy was found, nor any directly measured wall energy, so those are unchecked. The main method met five of six marks on walls' structure and gap, which were set beforehand. At GaN's (10-10) wall one domain's Ga layers lie 7.5 pm along c from the other's N layers, against a measured 8 ± 1 (7% less), and the wall expands by 4.7 pm, against 0 ± 4, which is the miss (1.7% of the planes' spacing; Labat et al., doi:10.1021/acsnano.5b03857). That plane is lower than (11-20), as is seen. The gap there is unchanged within 0.4%, where luminescence suggests a fall of 0.55% (arXiv:1607.04036). That met its mark only barely, so small changes of a gap shouldn't be trusted. In GaN with 31% Sc, the steps between facing columns are 2% larger for the metals, and 15% smaller for N, than those imaged in a film that its authors modelled at that share (arXiv:2312.08645).", "wall_energy_mJ_per_m2": {"r²SCAN+rVV10": 595.0, "r²SCAN": 574.6, "PBEsol": 594.6, "LDA": 616.2, "HSE06": 601.9}, "barrier_to_one_step_mJ_per_m2": {"r²SCAN+rVV10": 424.8, "r²SCAN": 424.6, "PBEsol": 397.9, "LDA": 410.4, "HSE06": 432.5}, "agreement": "The methods agree on the sign of the wall's energy, and span 7% of the largest value. The methods agree on the sign of the barrier, and span 8% of the largest value.", "frame": "The wall lies in the xy plane, with the domain A above it and B below, and a step moves it upwards, so that B grows. From the non-polar parent, A's cations are shifted against its anions towards +x, and B's towards −x, and at a 90° wall both towards +z as well. A row is a line of atoms along x.", "in_r²SCAN+rVV10": {"single_domain": {"lattice_Å": {"a": 3.011, "c": 5.062}, "tensile_stress_GPa": {"a": -13.8, "c": 0.0}, "change_of_polarisation_as_the_wall_passes_by_Berry_phases_µC_per_cm2": 400.5}, "expansion_across_the_wall_pm": 3, "offset_of_A's_cation_lattice_from_B's_along_x_and_y_pm": [76, 0], "rows_across_the_wall": {"columns": "element, height above the wall (Å), shift along x (Å) from the middle of its three anions in the basal plane and the two along c", "rows": ["Si -6.2 -0.642", "Si -5.6 -0.642", "Si -5.3 -0.642", "Si -4.6 -0.640", "Si -4.3 -0.645", "Si -3.6 -0.643", "Si -3.3 -0.645", "Si -2.6 -0.649", "Si -2.3 -0.651", "Si -1.6 -0.653", "Si -1.3 -0.539", "Si -0.7 -0.542", "Si -0.3 -0.544", "Si 0.3 0.544", "Si 0.7 0.542", "Si 1.3 0.539", "Si 1.6 0.653", "Si 2.3 0.651", "Si 2.6 0.649", "Si 3.3 0.645", "Si 3.6 0.643", "Si 4.3 0.645", "Si 4.6 0.640", "Si 5.3 0.642", "Si 5.6 0.642", "Si 6.2 0.642", "Si 6.6 0.642"]}, "bonds_and_charges": {"about": "An ion's neighbours are the counter-ions within 1.27 times the mean of its three shortest bonds.", "in_a_domain": {"Si": {"ions_by_number_of_neighbours": {"4": 2}, "shortest_mean_longest_bond_Å": [1.853, 1.862, 1.889], "least_and_most_Bader_charge": [2.93, 2.93]}, "C": {"least_and_most_Bader_charge": [-2.93, -2.93]}}, "within_2.9_Å_of_the_wall": {"Si": {"ions_by_number_of_neighbours": {"4": 12}, "shortest_mean_longest_bond_Å": [1.819, 1.851, 1.892], "least_and_most_Bader_charge": [2.94, 2.96]}, "C": {"least_and_most_Bader_charge": [-2.96, -2.94]}}, "the_same_at_the_top_of_the_step": {"Si": {"ions_by_number_of_neighbours": {"3": 1, "4": 10}, "shortest_mean_longest_bond_Å": [1.794, 1.846, 1.927], "least_and_most_Bader_charge": [2.81, 2.97]}, "C": {"least_and_most_Bader_charge": [-2.98, -2.82]}}}, "step": {"wall's_area_in_the_cell_Å2": 40.3, "images'_energies_meV": [0, 451, 1072, 743, 1072, 645, 104, 1, 0], "share_of_the_step's_dipole_by_formal_charges": [0.0, 0.12, 0.31, 0.49, 0.69, 0.84, 0.95, 1.0, 1.0], "furthest_move": "Si, by 0.76 Å", "order": "The cell's 2 moving rows go one after another.", "field_that_would_tilt_every_image_below_the_start_to_first_order_MV_per_cm": 38.0}}, "in_r²SCAN": {"lattice_Å": {"a": 3.014, "c": 5.066}, "tensile_stress_GPa": {"a": -13.7, "c": 0.0}, "change_of_polarisation_as_the_wall_passes_by_Berry_phases_µC_per_cm2": 399.5}, "in_PBEsol": {"lattice_Å": {"a": 3.014, "c": 5.07}, "tensile_stress_GPa": {"a": -13.0, "c": 0.0}, "change_of_polarisation_as_the_wall_passes_by_Berry_phases_µC_per_cm2": 400.1}, "band_edges": {"about": "On the k-mesh, with the potentials lined up in the middles of the domains.", "r²SCAN+rVV10": {"gap_of_a_single_domain_eV": 2.413, "gap_of_the_cell_with_walls_eV": 2.552, "shifts_of_its_valence_and_conduction_edges_eV": [-0.04, 0.1]}, "HSE06": {"gap_of_a_single_domain_eV": 2.958, "gap_of_the_cell_with_walls_eV": 3.096, "shifts_of_its_valence_and_conduction_edges_eV": [-0.03, 0.1]}}, "structure_in_r²SCAN+rVV10": {"about": "The atoms within 5.5 Å of the plane where the domains were joined, in Å.", "cell": [[5.062, 0.0, 0.0], [0.0, 7.966, 0.0], [0.0, 2.842, 26.664]], "atoms": ["Si 2.070 4.553 -5.270", "C 0.181 4.552 -5.270", "Si -0.460 0.000 -4.609", "C 2.712 0.001 -4.610", "Si 2.069 1.709 -4.286", "C 0.180 1.709 -4.284", "Si -0.461 5.122 -3.627", "C 2.712 5.120 -3.627", "Si 2.069 6.826 -3.299", "C 0.180 6.828 -3.294", "Si -0.464 2.277 -2.640", "C 2.720 2.283 -2.643", "Si 2.066 3.981 -2.312", "C 0.188 3.977 -2.314", "Si -0.467 7.403 -1.647", "C 2.725 7.397 -1.654", "Si 2.071 1.124 -1.372", "C 0.179 1.127 -1.367", "Si -0.463 4.586 -0.701", "C 2.716 4.573 -0.702", "Si 2.069 6.242 -0.376", "C 0.186 6.254 -0.373", "Si 0.300 1.724 0.377", "C 2.183 1.712 0.375", "Si 2.832 3.381 0.702", "C -0.347 3.393 0.703", "Si 0.298 6.842 1.373", "C 2.190 6.840 1.368", "Si 2.836 0.563 1.648", "C -0.356 0.569 1.655", "Si 0.303 3.985 2.313", "C 2.181 3.989 2.315", "Si 2.833 5.689 2.641", "C -0.351 5.684 2.645", "Si 0.300 1.140 3.300", "C 2.189 1.138 3.296", "Si 2.830 2.844 3.628", "C -0.343 2.847 3.628", "Si 0.300 6.257 4.288", "C 2.189 6.257 4.286", "Si 2.829 7.966 4.611", "C -0.343 7.965 4.611", "Si 0.299 3.413 5.270", "C 2.188 3.414 5.270"]}, "run_times": ["r²SCAN+rVV10 relaxation of the unit cell in our DFT code, with starts or steps proposed by the learned potential PET-MAD, and its Berry phases, 2 runs (4 atoms): 21 to 36 s each on 8 vCPUs (AMD EPYC).", "r²SCAN+rVV10 relaxations and elastic bands of a clean wall in our DFT code, with starts or steps proposed by the learned potential PET-MAD (108 atoms): 1,174 s on 16 vCPUs (AMD EPYC).", "r²SCAN+rVV10 single points in our DFT code, with a search for lower electronic states (108 atoms): 49 s on 16 vCPUs (AMD EPYC).", "LDA relaxation of the unit cell in our DFT code, with starts or steps proposed by the learned potential PET-MAD, and its Berry phases, 2 runs (4 atoms): 16 to 31 s each on 8 vCPUs (AMD EPYC).", "LDA single points in our DFT code, with a search for lower electronic states (108 atoms): 21 s on 16 vCPUs (AMD EPYC).", "HSE06 relaxation of the unit cell in our DFT code, with starts or steps proposed by the learned potential PET-MAD, 2 runs (4 atoms): 16 to 27 s each on 8 vCPUs (AMD EPYC).", "HSE06 single points in our DFT code, with a search for lower electronic states (108 atoms): 24 s on one H200.", "r²SCAN relaxation of the unit cell in our DFT code, with starts or steps proposed by the learned potential PET-MAD, and its Berry phases, 2 runs (4 atoms): 21 to 35 s each on 8 vCPUs (AMD EPYC).", "r²SCAN relaxations and elastic bands of a clean wall in our DFT code, with starts or steps proposed by the learned potential PET-MAD (108 atoms): 674 s on 16 vCPUs (AMD EPYC).", "r²SCAN single points in our DFT code, with a search for lower electronic states (108 atoms): 31 s on 16 vCPUs (AMD EPYC).", "PBEsol relaxation of the unit cell in our DFT code, with starts or steps proposed by the learned potential PET-MAD, and its Berry phases, 2 runs (4 atoms): 19 to 29 s each on 8 vCPUs (AMD EPYC).", "PBEsol relaxations and elastic bands of a clean wall in our DFT code, with starts or steps proposed by the learned potential PET-MAD (108 atoms): 1,058 s on 16 vCPUs (Intel Xeon).", "PBEsol single points in our DFT code, with a search for lower electronic states (108 atoms): 22 s on 16 vCPUs (AMD EPYC)."]}